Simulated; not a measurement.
{"formula": "Sc6RuSn2", "space_group": "P-62m", "property": "Bader charges", "method": {"name": "r²SCAN, with Bader's analysis of the density", "program": "our DFT code", "known_error": "In our tests on over 100 crystals, our DFT code's and VASP's mean charges of an element differed by 0.01 e in the median, and by about 0.3 e at most, in perchlorates, where our DFT code's match a calculation with all the electrons."}, "notes": ["Sites are numbered by element in the order of the structure's list, and are given only where an element's atoms differ by 0.05 e or more.", "A Bader charge is not an oxidation state: in a salt it's usually smaller, and in an alloy it also counts how the atoms share the space.", "Our own script averages the atoms' charges, and gives any maximum of the density on a bond between two like atoms of a non-metal or metalloid to those atoms.", "Electrons between the atoms, as in an electride, count as an atom's unless the density has a maximum there.", "The values leave out spin–orbit coupling."], "caution": "The crystal's structure or ground state is in some doubt; see the notes after the results.", "structure": {"cell": {"a": 7.662, "c": 3.987}, "sites": [["Sc", "3f", 0.3982, 0, 0], ["Sc", "3g", 0.7622, 0, 0.5], ["Ru", "1a", 0, 0, 0], ["Sn", "2d", "1/3", "2/3", 0.5]], "relaxed_in": "r²SCAN", "starting_structure": "a calculated one from the Alexandria database"}, "values": {"mean_charges_e": {"Sc": 1.38, "Ru": -3.66, "Sn": -2.32}, "charges_of_unlike_sites_e": {"Sc1": 1.42, "Sc2": 1.35}, "mean_basin_volumes_Å3": {"Sc": 13.5, "Ru": 41.0, "Sn": 40.4}}, "ground_state": {"method": "r²SCAN", "program": "our DFT code", "energy_above_hull_meV_per_atom": 32, "magnetic_order": "ferromagnetic"}, "notes_on_the_results": {"notes": ["The remaining notes are on the crystal's structure and ground state.", "DFT often gives a metal weak moments that the real one lacks, so this one's may not be real."]}, "run_times": {"this_property": ["Our DFT code, r²SCAN single point with Bader charges (9 atoms, 637 k-points, spin-polarised): 37 s on 16 vCPUs (AMD EPYC)."]}}